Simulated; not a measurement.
{"formula": "VMo2C2", "space_group": "R-3m", "property": "relaxed structure and formation energy", "method": {"name": "r²SCAN", "program": "dft", "known_error": "On alloys and other crystals with few anions or none in our tests, it missed measured formation enthalpies by 0.05 eV per atom and volumes by 1.5% on average. Its competing phases and elements may have used any of our builds. Put on one zero, their energies agreed within 0.13 meV per atom in nine of ten, but about one magnetic run in fifty ended in another state."}, "notes": ["A learned potential took the relaxation's first steps, and DFT finished it. No distortion of lower symmetry was looked for, except any that an order of spins or orbitals brings, so the crystal may be unstable against one.", "The hull is built from a list of measured and predicted phases of these elements, in the same method. Most of those were relaxed by a learned potential and then loosely by DFT, which in a few left the potential's cell as it was.", "In our tests the cohesive energies of 22 transition metals missed by 0.4 eV per atom on average, and a compound carries its elements' errors in proportion.", "The states at the Fermi level are averaged over about 0.1 eV.", "The formation energy is relative to bcc V, bcc Mo and graphite.", "Our list of phases has no other structure of this formula, so none was compared."], "values": {"formation_energy_eV_per_atom": -0.252, "energy_above_hull_meV_per_atom": 78, "cohesive_energy_eV_per_atom": 6.48, "band_gap_eV": 0.0, "states_at_fermi_level_per_eV_per_atom": 0.51, "unenhanced_sommerfeld_coefficient_mJ_per_K2_per_mol_of_atoms": 1.2, "density_g_per_cm3": 8.04, "volume_Å3_per_atom": 11.03, "magnetic_order": "none", "dimensions_of_bonding": 3, "is_polar": false, "nearest_neighbours_Å": {"Mo–C": 2.09, "V–C": 2.1}, "neighbours": {"V": "6 C at 2.10 Å, 6 Mo at 2.96 Å and 6 V at 2.97 Å [VC₆ octahedron]", "Mo": "3 C at 2.09 Å, 9 Mo (3 at 2.94 and 6 at 2.97 Å) and 3 V at 2.96 Å", "C": "3 Mo at 2.09 Å and 3 V at 2.10 Å"}, "lowest_mixture_of_other_formulas": [{"formula": "Mo2C", "space_group": "Pbcn", "share_of_atoms": 0.5, "formation_energy_eV_per_atom": -0.132, "structure_is_from": "the Materials Project"}, {"formula": "V6C5", "space_group": "P3_112", "share_of_atoms": 0.367, "formation_energy_eV_per_atom": -0.662, "structure_is_from": "the Materials Project"}, {"formula": "MoC", "space_group": "P-6m2", "share_of_atoms": 0.133, "formation_energy_eV_per_atom": -0.159, "structure_is_from": "the Materials Project"}], "energy_above_that_mixture_meV_per_atom": 78}, "structure": {"cell": {"a": 2.971, "c": 21.63}, "sites": [["V", "3a", 0, 0, 0], ["Mo", "6c", 0, 0, 0.2219], ["C", "6c", 0, 0, 0.3892]], "relaxed_in": "r²SCAN", "before_relaxation": {"source": "a calculated one from the Alexandria database", "space_group": "R-3m", "cell": {"a": 2.991, "c": 21.663}, "sites": [["V", "3a", 0, 0, 0], ["Mo", "6c", 0, 0, 0.2219], ["C", "6c", 0, 0, 0.3893]]}}, "notes_on_the_results": {"notes": ["Through its 6 C, V shares edges with 6 V and 6 Mo, and corners with 6 Mo. Through its 3 C, Mo shares edges with 3 V, and corners with 3 V and 6 Mo (Mo–C–Mo 90°).", "No lower state came from starting with parallel or opposed spins."]}, "run_times": {"relaxation_and_ground_state": ["The learned potential PET-OMat, first guess at the structure, which DFT may not use (5 atoms): 13 s on 4 vCPUs (Intel Xeon).", "r²SCAN single point, 9 runs: from 4 s (5 atoms, 784 k-points, light settings) to 19 s (5 atoms, 200 k-points, spin-polarised) on 4 vCPUs, summing to 78 s.", "r²SCAN single point (5 atoms, 2,000 k-points): 4 s on 16 vCPUs (Intel Xeon).", "r²SCAN relaxation, 2 runs (5 atoms): 4 s (2,000 k-points, 4 steps) and 6 s (784 k-points, 7 steps) on 16 vCPUs (AMD EPYC).", "r²SCAN single point with band energies (5 atoms, 1,024 k-points, bands at 438 k-points): 6 s on 4 vCPUs (AMD EPYC 9R45).", "Together these used 10 vCPU-minutes."]}}